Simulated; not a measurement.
{"formula": "Sc3HfC2Se2", "space_group": "P3m1", "property": "optical response and colour of a metal", "method": {"name": "r²SCAN", "program": "dft", "known_error": "In our tests on 21 metals, its reflectance near 633 nm missed the measured one by 4 percentage points in the median, but by 19 to 28 in copper, TiN and AuAl₂, and in an earlier test by 38 in VN."}, "notes": ["The spectrum is that of independent particles, without local fields or spin–orbit coupling. The free electrons' damping isn't calculated, but taken as 0.1 eV. The transitions between bands are smeared by 0.1 eV, and their lifetimes, which would smooth peaks and dips, are left out.", "A reflectance is a flat surface's at normal incidence, and the colour is that of its mirror reflection in daylight. They and ε are means over polarisations. The film is free-standing and has that mean ε, and the sunlight is AM1.5G. The sphere is far smaller than the wavelength, and a value for a range is a mean over photon energy.", "The lowest plasmon is taken as the first energy at which ε₁ rises through zero with an ε₂ under 2, or under 5 if that zero is sharp. The strongest peak of energy loss can lie far higher."], "values": {"unscreened_plasma_energy_of_free_electrons_eV": 2.98, "least_unscreened_plasma_energy_over_polarisations_eV": 0.65, "polarisation_of_plasmon_and_onset": "across c", "lowest_plasmon_eV": 1.03, "interband_onset_eV": 0.35, "width_of_clear_window_above_plasmon_eV": 0.36, "reflectance_percent": {"450 nm": 37, "550 nm": 42, "633 nm": 39, "650 nm": 38}, "permittivity_at_633_nm": {"ε1": 15, "ε2": 8.5}, "interband_ε2": {"0.5 eV": 8.3, "0.75 eV": 1.2, "1 eV": 0.0, "1.25 eV": 0.07, "1.5 eV": 2.7, "2 eV": 9.3, "3 eV": 9.6, "5 eV": 9.9}, "colour_CIELAB": {"L*": 70, "a*": -1, "b*": 4, "C*": 4}, "sunlight_absorbed_by_an_opaque_piece_percent": 62, "daylight_through_a_10_nm_film_percent": 33, "width_of_hyperbolic_range_eV": 0.33, "absorption_of_a_small_sphere_in_water_um2_per_um3": {"400 to 700 nm": 12, "700 to 1350 nm": 5.0}, "mean_interband_ε2_from_800_to_2500_nm": 2.0}, "structure": {"cell": {"a": 3.486, "c": 12.332}, "sites": [["Sc", "1a", 0, 0, 0], ["Sc", "1a", 0, 0, 0.3004], ["Sc", "1b", "1/3", "2/3", 0.4947], ["Hf", "1b", "1/3", "2/3", 0.8039], ["C", "1c", "2/3", "1/3", 0.4002], ["C", "1c", "2/3", "1/3", 0.8945], ["Se", "1a", 0, 0, 0.6522], ["Se", "1b", "1/3", "2/3", 0.1487]], "relaxed_in": "r²SCAN", "starting_structure": "a calculated one from the Open Quantum Materials Database"}, "ground_state": {"method": "r²SCAN", "program": "dft", "energy_above_hull_meV_per_atom": 58, "magnetic_order": "none"}, "notes_on_the_results": {"notes": ["The free electrons' plasma energy is 2.98 eV (3.6 across c and 0.6 along c). The plasmon is given for light polarised across c, where the crystal conducts best. With the transitions between bands, the lowest plasmon lies at 1.03 eV, where that polarisation's ε₁ rises through zero and ε₂, with the free electrons' part, is 1.2. By axis, the lowest plasmons are: 1.03 eV across c and none under 8 eV (a zero at 0.13 eV is too damped) along c.", "Up to 8 eV, the mean ε₂ of the transitions between bands has local peaks of 9.8 at 0.6 eV, 13 at 2.2 eV and 10 at 5.1 eV. For light polarised across c, the ε₂ of the transitions between bands first reaches 1 at 0.35 eV. It stays under 1 from the plasmon up to 1.39 eV, which is a clear window of 0.36 eV.", "At 633 nm, depending on the polarisation, it reflects 37% across c and 44% along c, a contrast of 6 points by the unrounded values.", "Between 0.5 and 5 eV, a small sphere of it in water absorbs with its most prominent peak at 0.94 eV, where its cross-section for each volume is 41 μm² per μm³ and ε is −3.2 + 1.6i for the polarisation that absorbs most. The sphere's plasmon needs ε₁ near −3.5 and a small ε₂.", "From 0.65 eV to 0.98 eV the crystal is hyperbolic: ε₁ is negative for one polarisation and positive for another, and in both larger in size than ε₂. The loss matters least at 0.80 eV, where ε is −11 + 2.9i across c and 9.7 + 0.53i along c. Its lower end is set by the positive ε₁, and just beyond it ε is 7.5 + 7.8i along c. Its upper end is set by the negative ε₁, and just beyond it ε is −1.3 + 1.3i across c. The next widest such range is from 0.30 to 0.59 eV."]}, "run_times": {"this_property": ["r²SCAN single point with independent-particle optics (8 atoms, 588 k-points, 111 bands, k·p interpolation between the k-points): 81 s on 4 vCPUs (AMD EPYC)."]}}